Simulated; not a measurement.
{"material": "amorphous SiO₂/largely crystalline HfO₂ with an oxide layer of 75% V and 25% W", "family": "dipole layers between amorphous silica and largely crystalline hafnia", "design": {"dopant": "W", "codopant": "V", "share": 75}, "added_cations_1e14_per_cm2": {"V": 5.44, "W": 1.81}, "method": "Learned potentials made this structure. NEP89 quenched the two films, and PET-MAD relaxed them, and then, with every mass set to 25 u, melted the middle of the stack at 5000 K, held it at 3200 K for 4.5 ps, cooled it to 1400 K in 9 ps and then to 100 K, and relaxed it. r²SCAN at 500 eV (PAW, Γ point, dipole correction) then relaxed it for up to 12 steps, towards 0.12 eV/Å. Atoms tagged 0 stayed where the potentials put them, and those tagged 2 moved as one body. The undoped stacks' and crystalline oxides' values were calculated beforehand in the DFT code, with the same PAW files. A threshold shift is the vacuum step of a blank, which is the same stack with a layer of HfO₂, less this stack's.", "check_against_measurements": "This method missed its check: for six elements, differences between mean shifts were 0.32 V off, where 0.25 was allowed and predicting no change gives 0.44. That supports a large change's direction, and not its size. The other quantities are unchecked. No measured shift was compared for V. No measured shift was compared for W.", "limits": "There is no silicon channel, gate metal or fixed charge, and the layer was put at the interface by hand. The potentials have no explicit long-range electrostatics. PET-MAD's energies favour large dipoles more than r²SCAN's do, so it probably exaggerates differences between layers. The slab's free faces can set its gap. The melt's height is fixed by an assumed volume for each oxide, which the added thickness mostly repeats.", "note": "This is one small glass. Its step scatters from glass to glass by 0.6 to 1.2 V, depending on the layer, so only the mean of many is a prediction. A state's shares are as the DFT code divides it among the atoms, and another division would give other shares.", "zero_of_the_shifts": "The blank only adds HfO₂ to HfO₂, which should shift nothing, yet its vacuum step lies 0.26 ± 0.05 V from that of the stack with no layer, for an unknown cause. So the zero of these shifts is unsure by about that much, and those from the blank were mostly more negative than the measured ones. This layer's mean shift is negative from the blank and positive from the stack with no layer, so the calculation doesn't show which way it moves a threshold.", "threshold_shift_of_all_cells_V": {"mean": -0.19, "standard_error": 0.072, "cells": 119, "mean_from_the_stack_with_no_layer": 0.081}, "r2SCAN": {"vacuum_step_hafnia_less_silica_eV": -0.737, "slab_gap_eV": 1.867, "highest_filled_state_shares": {"O": 0.95, "Si": 0.02, "Hf": 0.02, "V": 0.01, "W": 0.0}, "lowest_empty_state_shares": {"O": 0.26, "Si": 0.03, "Hf": 0.0, "V": 0.71, "W": 0.0}, "threshold_shift_V": -1.04, "largest_force_left_eV_per_angstrom": 0.203, "dopants": {"V": {"effective_coordination_number": 3.78, "oxygen_bond_angstrom": 1.702, "share_of_its_oxygens_on_Si": 0.3, "share_of_its_oxygens_on_Hf": 0.48}, "W": {"effective_coordination_number": 4.77, "oxygen_bond_angstrom": 1.844, "share_of_its_oxygens_on_Si": 0.0, "share_of_its_oxygens_on_Hf": 0.8}}, "Si_O_Si_bridges": 42, "oxygens_on_one_Si": 12, "O_O_bonds": 0}, "structure_from_the_learned_potentials": {"cell_angstrom": [10.5, 10.5, 31.0], "elements": "O O Si O Si Si Si O O O O Si O O O O O O O Si O Si O Si O Si Si O O Si O Si O O O O O Si O O Si O Si Si O O Si O O O O Si Si O O O Si O Si O O O O O O O O Si O Si Si O O O O O Hf O O Hf Hf Hf O O Hf O O O O O Hf O O Hf Hf Hf Hf O O O O O Hf O Hf O O O Hf O O O O O O O Hf Hf Hf Hf Hf O Hf Hf O O O O O O Hf O O Hf O O O Hf O O Hf O O O O O O O O O V W O O V O V V O O O O O O O O O O V W V O O", "tags": "10101110010010010110101010010010010000111011101000000100111001110110001011212111111121122221121212111121122121122222111111212111111121111221111111111111111111111111111111111", "positions_angstrom": [[3.532, 1.483, 10.254], [4.858, 1.587, 7.848], [5.09, 6.989, 9.722], [4.294, 5.002, 6.926], [0.222, 0.542, 11.103], [2.601, 2.1, 11.441], [8.759, 4.029, 14.95], [9.667, 4.363, 6.331], [8.791, 8.791, 8.474], [1.412, 9.948, 11.365], [9.619, 6.216, 7.994], [8.195, 3.984, 6.951], [7.749, 5.043, 11.103], [8.882, 0.385, 5.379], [7.023, 5.058, 6.595], [1.034, 1.967, 10.998], [2.601, 3.229, 6.115], [2.919, 1.13, 12.679], [8.165, 2.473, 10.856], [2.325, 1.642, 6.216], [7.173, 4.051, 15.26], [7.65, 1.052, 6.225], [7.485, 6.529, 13.453], [9.894, 7.629, 8.73], [4.204, 9.689, 11.452], [5.708, 5.776, 7.183], [1.197, 8.036, 6.455], [9.83, 6.17, 12.427], [0.794, 8.129, 8.052], [0.125, 5.529, 6.9], [5.967, 8.184, 10.405], [8.999, 10.402, 8.48], [2.305, 1.253, 7.819], [2.744, 9.146, 13.572], [0.942, 1.291, 5.473], [7.701, 0.554, 7.777], [5.988, 5.991, 8.771], [3.509, 1.893, 8.725], [6.885, 0.112, 11.221], [6.12, 8.88, 13.053], [8.358, 5.495, 12.576], [0.524, 9.231, 5.602], [5.804, 9.385, 11.535], [2.828, 10.031, 12.268], [1.465, 5.072, 15.389], [8.339, 3.732, 8.548], [0.315, 5.323, 16.558], [3.242, 3.494, 8.735], [4.696, 9.592, 7.291], [5.389, 7.23, 6.521], [7.774, 2.646, 6.172], [4.857, 0.524, 6.59], [4.173, 8.086, 7.199], [10.09, 4.52, 10.346], [3.883, 7.493, 8.693], [3.593, 0.827, 5.606], [8.553, 3.914, 10.176], [5.686, 10.278, 16.799], [0.066, 5.935, 11.028], [1.544, 5.079, 7.56], [6.196, 0.616, 5.692], [9.544, 0.683, 12.24], [5.42, 3.417, 17.189], [10.162, 7.295, 10.258], [0.556, 6.672, 5.834], [9.654, 0.277, 9.907], [4.425, 6.112, 10.943], [10.387, 0.167, 5.959], [2.803, 8.039, 6.338], [2.924, 4.26, 7.33], [7.942, 1.212, 11.895], [10.269, 0.291, 7.57], [2.727, 0.886, 21.015], [8.292, 1.099, 22.822], [5.889, 4.482, 23.797], [4.773, 3.805, 19.54], [1.614, 6.229, 24.774], [4.806, 6.208, 22.397], [3.901, 9.099, 18.468], [1.166, 6.247, 21.238], [2.101, 9.738, 15.365], [7.465, 9.746, 17.528], [1.429, 8.805, 19.012], [2.716, 7.981, 21.142], [9.299, 0.98, 24.552], [7.348, 2.577, 20.997], [3.172, 5.151, 17.405], [5.887, 0.982, 23.804], [8.085, 2.73, 24.898], [2.944, 7.98, 24.735], [6.777, 6.234, 23.179], [9.065, 8.631, 18.184], [2.885, 4.486, 21.087], [1.614, 9.726, 24.777], [3.84, 7.986, 22.849], [6.778, 2.731, 23.179], [9.601, 2.326, 17.579], [8.083, 6.224, 24.894], [7.694, 0.759, 18.954], [2.856, 8.016, 16.15], [7.117, 8.35, 15.734], [0.358, 4.33, 21.5], [9.301, 4.48, 24.539], [0.251, 0.996, 21.591], [2.596, 7.392, 17.953], [2.94, 0.978, 24.725], [10.362, 2.722, 23.835], [9.466, 2.642, 15.412], [6.777, 9.732, 23.182], [8.257, 4.523, 22.683], [2.328, 6.17, 22.94], [8.083, 9.726, 24.905], [10.362, 6.228, 23.838], [10.361, 9.726, 23.847], [5.887, 7.982, 23.806], [0.574, 4.475, 25.611], [3.896, 4.461, 22.922], [3.835, 0.955, 22.826], [9.243, 0.678, 14.513], [8.915, 4.315, 20.722], [1.364, 2.536, 21.045], [6.964, 6.867, 21.04], [9.299, 7.98, 24.547], [8.857, 8.087, 20.848], [2.942, 4.482, 24.723], [9.767, 2.645, 19.841], [2.34, 9.741, 22.938], [4.834, 9.724, 22.338], [7.612, 1.445, 13.436], [0.652, 0.385, 14.548], [6.428, 2.601, 19.065], [7.589, 9.729, 21.299], [0.574, 0.98, 25.621], [8.799, 0.878, 20.807], [0.515, 9.166, 16.514], [4.902, 5.564, 15.521], [9.57, 6.202, 20.341], [1.613, 2.727, 24.772], [0.573, 7.974, 25.619], [8.33, 7.842, 22.822], [1.434, 9.65, 21.034], [4.837, 2.718, 22.345], [0.219, 0.71, 18.176], [2.341, 2.719, 22.892], [8.655, 0.405, 16.416], [7.156, 4.798, 19.711], [2.136, 2.983, 19.117], [9.433, 5.327, 15.657], [1.678, 5.933, 11.232], [3.395, 3.344, 15.128], [7.387, 8.217, 14.11], [6.299, 6.473, 19.295], [4.526, 6.445, 19.237], [8.73, 4.118, 13.339], [3.194, 4.872, 15.376], [7.872, 3.134, 17.815], [3.164, 5.342, 11.877], [0.07, 9.496, 18.084], [3.297, 5.608, 13.485], [9.92, 9.741, 20.182], [6.729, 8.15, 18.832], [3.061, 0.476, 16.61], [0.177, 3.985, 17.476], [0.748, 6.642, 17.319], [0.244, 8.01, 21.686], [6.706, 5.909, 17.52], [8.715, 9.189, 13.889], [1.958, 5.961, 19.428], [4.307, 0.058, 17.755], [3.155, 4.436, 19.178], [6.083, 4.697, 16.418], [3.064, 3.623, 11.72], [4.914, 1.218, 18.874]]}, "structure_after_r2SCAN": {"cell_angstrom": [10.5, 10.5, 31.0], "elements": "O O Si O Si Si Si O O O O Si O O O O O O O Si O Si O Si O Si Si O O Si O Si O O O O O Si O O Si O Si Si O O Si O O O O Si Si O O O Si O Si O O O O O O O O Si O Si Si O O O O O Hf O O Hf Hf Hf O O Hf O O O O O Hf O O Hf Hf Hf Hf O O O O O Hf O Hf O O O Hf O O O O O O O Hf Hf Hf Hf Hf O Hf Hf O O O O O O Hf O O Hf O O O Hf O O Hf O O O O O O O O O V W O O V O V V O O O O O O O O O O V W V O O", "tags": "10101110010010010110101010010010010000111011101000000100111001110110001011212111111121122221121212111121122121122222111111212111111121111221111111111111111111111111111111111", "positions_angstrom": [[3.446, 1.441, 10.246], [4.858, 1.587, 7.848], [5.013, 6.906, 9.744], [4.294, 5.002, 6.926], [0.071, 0.477, 11.188], [2.504, 2.0, 11.46], [8.146, 3.764, 14.959], [9.667, 4.363, 6.331], [8.791, 8.791, 8.474], [1.217, 9.85, 11.463], [9.619, 6.216, 7.994], [8.195, 3.984, 6.951], [7.564, 4.922, 11.062], [8.882, 0.385, 5.379], [7.023, 5.058, 6.595], [0.915, 1.878, 11.091], [2.601, 3.229, 6.115], [2.816, 1.016, 12.69], [8.012, 2.37, 10.807], [2.325, 1.642, 6.216], [6.536, 3.731, 15.161], [7.65, 1.052, 6.225], [7.13, 6.376, 13.344], [9.894, 7.629, 8.73], [3.967, 9.553, 11.431], [5.708, 5.776, 7.183], [1.197, 8.036, 6.455], [9.568, 6.049, 12.441], [0.794, 8.129, 8.052], [0.125, 5.529, 6.9], [5.865, 8.118, 10.418], [8.999, 10.402, 8.48], [2.305, 1.253, 7.819], [2.527, 9.038, 13.654], [0.942, 1.291, 5.473], [7.701, 0.554, 7.777], [5.988, 5.991, 8.771], [3.509, 1.893, 8.725], [6.661, 0.041, 11.161], [5.827, 8.829, 13.02], [8.101, 5.352, 12.564], [0.524, 9.231, 5.602], [5.582, 9.324, 11.489], [2.648, 9.916, 12.34], [0.72, 4.881, 15.363], [8.339, 3.732, 8.548], [-0.391, 5.045, 16.611], [3.242, 3.494, 8.735], [4.696, 9.592, 7.291], [5.389, 7.23, 6.521], [7.774, 2.646, 6.172], [4.857, 0.524, 6.59], [4.173, 8.086, 7.199], [9.949, 4.435, 10.402], [3.883, 7.493, 8.693], [3.593, 0.827, 5.606], [8.432, 3.826, 10.176], [4.839, 9.551, 17.028], [-0.123, 5.867, 11.066], [1.544, 5.079, 7.56], [6.196, 0.616, 5.692], [9.312, 0.564, 12.251], [4.72, 2.968, 17.128], [10.054, 7.244, 10.272], [0.556, 6.672, 5.834], [9.594, 0.281, 9.913], [4.281, 6.052, 10.942], [10.387, 0.167, 5.959], [2.803, 8.039, 6.338], [2.924, 4.26, 7.33], [7.733, 1.118, 11.842], [10.269, 0.291, 7.57], [1.58, 0.282, 21.062], [7.102, 0.503, 22.862], [4.698, 3.856, 23.846], [3.793, 3.337, 19.454], [0.423, 5.602, 24.823], [3.613, 5.577, 22.439], [2.98, 8.733, 18.862], [0.073, 5.721, 21.225], [1.604, 9.359, 15.41], [6.784, 9.427, 17.391], [0.49, 8.379, 19.052], [1.573, 7.365, 21.159], [8.108, 0.354, 24.601], [6.343, 2.037, 20.978], [2.294, 4.489, 17.411], [4.696, 0.356, 23.853], [6.894, 2.103, 24.947], [1.753, 7.354, 24.784], [5.586, 5.608, 23.228], [8.322, 8.213, 17.748], [1.808, 3.666, 21.075], [0.423, 9.1, 24.826], [2.664, 7.364, 22.907], [5.586, 2.105, 23.228], [8.912, 2.017, 17.648], [6.892, 5.598, 24.943], [6.739, 0.283, 18.93], [2.258, 7.661, 16.394], [6.523, 8.094, 15.614], [-0.701, 3.776, 21.584], [8.11, 3.854, 24.588], [-0.898, 0.387, 21.612], [1.855, 7.032, 18.189], [1.749, 0.352, 24.774], [9.172, 2.096, 23.884], [8.886, 2.4, 15.459], [5.586, 9.106, 23.231], [7.092, 3.914, 22.741], [1.145, 5.526, 22.958], [6.892, 9.1, 24.954], [9.171, 5.601, 23.887], [9.17, 9.1, 23.896], [4.696, 7.356, 23.855], [-0.617, 3.849, 25.661], [2.715, 3.823, 22.977], [2.659, 0.328, 22.896], [8.83, 0.462, 14.526], [7.901, 3.735, 20.842], [0.281, 1.931, 21.054], [5.828, 6.146, 21.124], [8.108, 7.354, 24.596], [7.691, 7.499, 20.921], [1.751, 3.856, 24.773], [8.833, 2.132, 19.87], [1.165, 9.116, 22.98], [3.656, 9.097, 22.388], [7.327, 1.328, 13.365], [0.244, 0.14, 14.612], [5.58, 2.168, 18.997], [6.434, 9.152, 21.359], [-0.617, 0.354, 25.67], [7.672, 0.256, 20.839], [-0.12, 8.822, 16.349], [4.161, 5.14, 15.578], [8.5, 5.622, 20.382], [0.422, 2.101, 24.821], [-0.618, 7.348, 25.668], [7.126, 7.247, 22.879], [0.254, 9.075, 21.07], [3.685, 2.087, 22.384], [-0.707, 0.219, 18.171], [1.177, 2.083, 22.958], [7.89, 0.151, 16.305], [6.218, 4.205, 19.635], [1.127, 2.264, 19.078], [8.696, 5.063, 15.769], [1.491, 5.83, 11.221], [2.548, 2.997, 15.075], [6.998, 8.024, 14.043], [5.508, 5.939, 19.268], [3.77, 6.147, 19.014], [8.348, 3.98, 13.371], [2.42, 4.482, 15.558], [7.124, 2.645, 17.783], [2.974, 5.259, 11.883], [-0.704, 9.024, 17.888], [2.878, 5.494, 13.47], [8.73, 9.1, 20.154], [6.366, 7.515, 19.077], [2.335, 0.086, 16.779], [-0.519, 3.707, 17.544], [0.04, 6.341, 17.415], [-0.885, 7.428, 21.741], [5.994, 5.454, 17.48], [8.359, 8.975, 13.932], [1.153, 5.389, 19.492], [3.494, -0.453, 17.959], [2.101, 3.747, 19.183], [5.396, 4.26, 16.362], [2.938, 3.533, 11.719], [4.055, 0.798, 18.957]]}, "run_times": ["melt and quench of 2 cells with the learned potential PET-MAD, 64 runs (173 atoms): 3,516 to 6,441 s each on 4 vCPUs (AMD EPYC).", "r²SCAN relaxation, 128 runs (173 atoms): 107 to 1,546 s each on 16 vCPUs (AMD EPYC, Intel Xeon).", "HSE06 single point, 4 runs (173 atoms): 647 to 3,188 s each on 16 vCPUs (AMD EPYC, Intel Xeon)."]}